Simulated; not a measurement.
{"formula": "K2NbO3F", "space_group": "I4mm", "property": "electric field gradients and quadrupole couplings", "method": {"name": "r²SCAN", "program": "dft", "known_error": "In our tests on 74 crystals, 83 quadrupole couplings of various elements lay typically 10% from the measured ones, and within 25% four times in five, though small ones can be far off."}, "notes": ["The gradients are for atoms at rest. Vzz is the tensor's principal value of largest size. A coupling is the size of eQVzz/h, for the isotope's tabulated quadrupole moment Q (Stone, IAEA, INDC(NDS)-0833, 2021). A site's number counts its element's sites in the structure's order.", "The remaining notes are on the crystal's structure and ground state.", "The gap in r²SCAN is typically 20 to 30% too narrow, by our tests."], "values": {"sites": {"K1": {"Vzz_1e21_V_per_m2": -0.28, "asymmetry": 0.0, "isotope": "39K", "quadrupole_coupling_size_MHz": 0.405, "highest_NQR_line_MHz": 0.202}, "K2": {"Vzz_1e21_V_per_m2": -0.6, "asymmetry": 0.0, "isotope": "39K", "quadrupole_coupling_size_MHz": 0.87, "highest_NQR_line_MHz": 0.435}, "Nb": {"Vzz_1e21_V_per_m2": 6.76, "asymmetry": 0.0, "Vzz_axis": "along c (towards a neighbouring O)", "isotope": "93Nb", "quadrupole_coupling_size_MHz": 52.3, "highest_NQR_line_MHz": 8.72}, "O1": {"Vzz_1e21_V_per_m2": -1.58, "asymmetry": 0.0, "isotope": "17O", "quadrupole_coupling_size_MHz": 0.981, "highest_NQR_line_MHz": 0.294}, "O2": {"Vzz_1e21_V_per_m2": 2.31, "asymmetry": 0.13, "isotope": "17O", "quadrupole_coupling_size_MHz": 1.43, "highest_NQR_line_MHz": 0.428}, "F": {"Vzz_1e21_V_per_m2": 3.42, "asymmetry": 0.0}}}, "structure": {"cell": {"a": 3.957, "c": 13.704}, "sites": [["K", "2a", 0, 0, 0], ["K", "2a", 0, 0, 0.3065], ["Nb", "2a", 0, 0, 0.6454], ["O", "2a", 0, 0, 0.5128], ["O", "4b", 0, 0.5, 0.1621], ["F", "2a", 0, 0, 0.81]], "relaxed_in": "r²SCAN", "starting_structure": "a calculated one from the Materials Project"}, "ground_state": {"method": "r²SCAN", "program": "dft", "energy_above_hull_meV_per_atom": 0, "magnetic_order": "none"}, "notes_on_the_results": {"notes": ["By Löwdin's projections, Nb's d orbitals hold 3.10 electrons, and dxy + dx²−y² − (dxz + dyz)/2 − dz² is −0.05, with z along the axis of Vzz. These counts move charge from anions to cations, so they compare only between sites with like neighbours, and to about 0.03 electron. A positive imbalance makes Vzz more positive, but uneven p orbitals, which aren't counted, often outweigh it."]}, "run_times": {"this_property": ["r²SCAN single point with electric field gradients (7 atoms, 400 k-points): 16 s on 4 vCPUs (Intel Xeon).", "r²SCAN single point (7 atoms, 400 k-points): 7 s on 4 vCPUs (Intel Xeon).", "Together these used 92 vCPU-seconds."]}}